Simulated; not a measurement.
{"formula": "In2TiO5", "space_group": "Cmcm", "property": "relaxed structure and formation energy", "method": {"name": "r²SCAN", "program": "dft", "known_error": "On oxides and halides in our tests, it missed measured formation enthalpies by 0.07 eV per atom and volumes by 1% on average. Its competing phases and elements may have used any of our builds. Put on one zero, their energies agreed within 0.13 meV per atom in nine of ten, but about one magnetic run in fifty ended in another state."}, "notes": ["A learned potential took the relaxation's first steps, and DFT finished it. No distortion of lower symmetry was looked for, except any that an order of spins or orbitals brings, so the crystal may be unstable against one.", "The hull is built from a list of measured and predicted phases of these elements, in the same method. Most of those were relaxed by a learned potential and then loosely by DFT, which in a few left the potential's cell as it was.", "In our tests the cohesive energies of 22 transition metals missed by 0.4 eV per atom on average, and a compound carries its elements' errors in proportion.", "A label such as O1 counts that element's sites, in the structure's order.", "In a wide-gap oxide of Ti, V, Nb, Ta, Mo or W, the gap in r²SCAN is typically 0 to 15% below the measured edge of absorption, by our tests."], "values": {"formation_energy_eV_per_atom": -2.338, "energy_above_hull_meV_per_atom": 66, "cohesive_energy_eV_per_atom": 5.3, "band_gap_eV": 3.18, "gap_is_direct": false, "least_direct_gap_eV": 3.46, "density_g_per_cm3": 5.56, "volume_Å3_per_atom": 13.34, "magnetic_order": "none", "dimensions_of_bonding": 3, "is_polar": false, "nearest_neighbours_Å": {"Ti–O": 1.84, "In–O": 2.07}, "neighbours": {"In": "6 O at 2.07 to 2.33 Å", "Ti": "6 O (2 at 1.84, 2 at 2.04 and 2 at 2.13 Å) [TiO₆ octahedron, uneven bonds, angles 79 to 102°]", "O1": "2 Ti at 2.04 Å (146° apart) and 2 In at 2.33 Å", "O2": "1 Ti at 1.84 Å and 2 In at 2.10 and 2.19 Å", "O3": "3 In (2 at 2.07 and 1 at 2.32 Å) and 1 Ti at 2.13 Å"}, "shortest_distances_of_other_pairs_Å": {"In–Ti": 3.3, "In–In": 3.31, "Ti–Ti": 3.9}, "lowest_mixture_of_other_formulas": [{"formula": "In2O3", "space_group": "Ia-3", "share_of_atoms": 0.625, "formation_energy_eV_per_atom": -1.851, "structure_is_from": "the Materials Project"}, {"formula": "TiO2", "space_group": "I4_1/amd", "share_of_atoms": 0.375, "formation_energy_eV_per_atom": -3.326, "structure_is_from": "the Materials Project"}], "energy_above_that_mixture_meV_per_atom": 66}, "measured": ["Measured on In2TiO5 (Pnma): density 6280 kg/m³.", "Measured on In2TiO5 (Pnma): density 6280 kg/m³, or 6.28 g/cm³."], "structure": {"cell": {"a": 3.903, "b": 10.607, "c": 10.314}, "sites": [["In", "8f", 0, 0.1411, 0.0684], ["Ti", "4c", 0, 0.829, 0.25], ["O", "4c", 0, 0.2719, 0.25], ["O", "8f", 0, 0.05, 0.6221], ["O", "8f", 0, 0.2974, 0.5892]], "relaxed_in": "r²SCAN", "before_relaxation": {"source": "a calculated one from the Open Quantum Materials Database", "space_group": "Cmcm", "cell": {"a": 3.918, "b": 10.609, "c": 10.296}, "sites": [["In", "8f", 0, 0.14, 0.0686], ["Ti", "4c", 0, 0.8253, 0.25], ["O", "4c", 0, 0.2696, 0.25], ["O", "8f", 0, 0.0505, 0.6226], ["O", "8f", 0, 0.2984, 0.5894]]}}, "notes_on_the_results": {"notes": ["Through its 6 O, In shares edges with 3 In and 3 Ti, and corners with 3 In (In–O–In 107 to 141°) and 1 Ti. Through its 6 O, Ti shares edges with 6 In, and corners with 2 In and 2 Ti (Ti–O–Ti 146°).", "The formation energy is relative to tetragonal In, ω-Ti (lower in r²SCAN than its usual form) and O₂ molecules.", "Another structure of this formula, one from the Materials Project in space group Pnma, lies 65 meV per atom below the crystal. That structure has a formation energy of −2.404 eV per atom and 11.9 Å³ per atom, and is listed with 32 atoms in its primitive cell. On its own mesh of k-points, that structure's gap is 2.8 eV in r²SCAN. The Materials Project or the COD lists a sample in that space group.", "The TiO₂ in the mixture lies 14 meV per atom below its usual form, which is in space group P4_2/mnm (COD 9001681).", "The relaxed crystal is itself among the listed phases, one built by analogy.", "No moments survive from a start with parallel spins.", "The band gap is indirect, from a point near k = (0.52, 0, 0) to a point near k = (0, 0.11, 0). The least direct gap lies at a point near k = (0, 0.11, 0). Here k is in the reciprocal axes of the conventional cell."]}, "run_times": {"relaxation_and_ground_state": ["The learned potential PET-MAD, first guess at the structure, which DFT may not use (16 atoms): 17 s on 4 vCPUs (AMD EPYC).", "r²SCAN single point, 2 runs (16 atoms): 13 s (48 k-points, spin-polarised) and 14 s (180 k-points) on 4 vCPUs (AMD EPYC).", "r²SCAN relaxation (16 atoms, 48 k-points, 6 steps): 13 s on 4 vCPUs (AMD EPYC).", "r²SCAN single point with band energies (16 atoms, 48 k-points, bands at 83 k-points): 9 s on 16 vCPUs (AMD EPYC).", "r²SCAN single point with band energies, 2 runs (16 atoms, 48 k-points, bands at 17 k-points): 9 to 11 s each on 4 vCPUs (AMD EPYC).", "Together these used 7.5 vCPU-minutes."]}}